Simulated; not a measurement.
{"formula": "Cs3SrCu2(SCN)7", "space_group": "I-42m", "property": "band gap", "method": {"name": "HSE06, without phonons or spin–orbit coupling, but for the values that name the coupling", "program": "dft", "known_error": "In our tests on crystals other than halides to which it gave 4 to 6 eV, HSE06 missed 14 measured band gaps by 0.4 eV on average, nearly always too narrow, and 28 edges of absorption by as much, either way."}, "structure": {"cell": {"a": 10.842, "c": 19.944}, "sites": [["Cs", "4c", 0, 0.5, 0], ["Cs", "8i", 0.2356, 0.2356, 0.2014], ["Sr", "4e", 0, 0, 0.4046], ["Cu", "8i", 0.1465, 0.1465, 0.9026], ["C", "4e", 0, 0, 0.2069], ["C", "8i", 0.2107, 0.2107, 0.5041], ["C", "16j", 0.0748, 0.316, 0.355], ["N", "4e", 0, 0, 0.2656], ["N", "8i", 0.1346, 0.1346, 0.4988], ["N", "16j", 0.0021, 0.2365, 0.3605], ["S", "4e", 0, 0, 0.1238], ["S", "8i", 0.1828, 0.1828, 0.0145], ["S", "16j", 0.0726, 0.3235, 0.848]], "relaxed_in": "r²SCAN", "starting_structure": "a calculated one from the Materials Project"}, "values": {"band_gap_eV": 4.42, "gap_type": "direct", "valence_top_at": "Γ", "conduction_bottom_at": "Γ", "least_direct_gap_eV": 4.42, "band_gap_with_spin_orbit_eV": 4.4}, "ground_state": {"method": "r²SCAN", "program": "dft", "energy_above_hull_meV_per_atom": 147, "band_gap_eV": 3.29, "magnetic_order": "none"}, "notes_on_the_results": {"notes": ["The gap with spin–orbit coupling is HSE06's, less the 0.02 eV that the coupling takes from the gap in r²SCAN on this structure."]}, "run_times": {"this_property": ["HSE06 single point with band energies (54 atoms, 9 k-points, bands at 5 k-points): 1.8 min on 32 vCPUs (Intel Xeon).", "r²SCAN+SOC single point with band energies (54 atoms, 16 k-points, with a search for the band edges over many further k-points): 9.5 min on 16 vCPUs (Intel Xeon).", "Together these used 3.5 vCPU-hours.", "Of these, the runs added for a study of the band edges with spin–orbit coupling (methods run: r²SCAN+SOC) used 2.5 vCPU-hours.", "A calculation may also rest on runs that weren't added for it."]}}